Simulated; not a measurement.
{"formula": "MgPd2In6", "space_group": "C2/m", "property": "relaxed structure and formation energy", "method": {"name": "r²SCAN", "program": "dft", "known_error": "On alloys and other crystals with few anions or none in our tests, it missed measured formation enthalpies by 0.05 eV per atom and volumes by 1.5% on average. Its competing phases and elements may have used any of our builds. Put on one zero, their energies agreed within 0.13 meV per atom in nine of ten, but about one magnetic run in fifty ended in another state."}, "notes": ["A learned potential took the relaxation's first steps, and DFT finished it. No distortion of lower symmetry was looked for, except any that an order of spins or orbitals brings, so the crystal may be unstable against one.", "The hull is built from a list of measured and predicted phases of these elements, in the same method. Most of those were relaxed by a learned potential and then loosely by DFT, which in a few left the potential's cell as it was.", "In our tests the cohesive energies of 22 transition metals missed by 0.4 eV per atom on average, and a compound carries its elements' errors in proportion.", "The states at the Fermi level are averaged over about 0.1 eV.", "A label such as In1 counts that element's sites, in the structure's order.", "The formation energy is relative to hcp Mg, fcc Pd (ferromagnetic in r²SCAN, unlike the real metal; the moments lower that metal by about 10 meV per Pd atom) and tetragonal In.", "Our list of phases has no other structure of this formula, so none was compared."], "values": {"formation_energy_eV_per_atom": -0.347, "energy_above_hull_meV_per_atom": 25, "cohesive_energy_eV_per_atom": 3.05, "band_gap_eV": 0.0, "states_at_fermi_level_per_eV_per_atom": 0.39, "unenhanced_sommerfeld_coefficient_mJ_per_K2_per_mol_of_atoms": 0.91, "density_g_per_cm3": 7.73, "volume_Å3_per_atom": 22.12, "magnetic_order": "none", "dimensions_of_bonding": 3, "is_polar": false, "nearest_neighbours_Å": {"Mg–Pd": 2.67, "Pd–In": 2.71}, "neighbours": {"Mg": "4 Pd at 2.67 Å and 8 In (2 at 3.00, 2 at 3.01 and 4 at 3.17 Å)", "Pd": "2 Mg at 2.67 Å and 7 In at 2.71 to 2.93 Å", "In1": "2 Pd at 2.84 Å, 7 In at 2.87 to 3.45 Å and 1 Mg at 3.01 Å", "In2": "3 Pd (1 at 2.71 and 2 at 2.93 Å), 1 Mg at 3.00 Å and 7 In at 3.21 to 3.45 Å", "In3": "2 Pd at 2.81 and 2.84 Å, 7 In at 3.08 to 3.39 Å and 2 Mg at 3.17 Å"}, "shortest_distances_of_other_pairs_Å": {"Pd–Pd": 3.18}, "lowest_mixture_of_other_formulas": [{"formula": "MgPdIn4", "space_group": "I4/mcm", "share_of_atoms": 0.543, "formation_energy_eV_per_atom": -0.306, "structure_is_from": "Alexandria"}, {"formula": "Pd3In7", "space_group": "Im-3m", "share_of_atoms": 0.411, "formation_energy_eV_per_atom": -0.458, "structure_is_from": "the Materials Project"}, {"formula": "Mg5Pd2In4", "space_group": "Pbam", "share_of_atoms": 0.045, "formation_energy_eV_per_atom": -0.38, "structure_is_from": "Alexandria"}], "energy_above_that_mixture_meV_per_atom": 25}, "structure": {"cell": {"a": 13.438, "b": 4.286, "c": 8.864, "beta": 128.76}, "sites": [["Mg", "2a", 0, 0, 0], ["Pd", "4i", 0.4253, 0, 0.7728], ["In", "4i", 0.0131, 0, 0.6736], ["In", "4i", 0.2643, 0, 0.3801], ["In", "4i", 0.3069, 0, 0.9483]], "relaxed_in": "r²SCAN", "before_relaxation": {"source": "a calculated one from the Alexandria database", "space_group": "C2/m", "cell": {"a": 13.494, "b": 4.317, "c": 9.017, "beta": 128.9}, "sites": [["Mg", "2a", 0, 0, 0], ["Pd", "4i", 0.4237, 0, 0.7734], ["In", "4i", 0.0113, 0, 0.6719], ["In", "4i", 0.2701, 0, 0.3808], ["In", "4i", 0.3066, 0, 0.9486]]}}, "notes_on_the_results": {"notes": ["The relaxed crystal is itself among the listed phases, one from Alexandria.", "No lower state came from starting with parallel or opposed spins."]}, "run_times": {"relaxation_and_ground_state": ["The learned potential PET-MAD, first guess at the structure, which DFT may not use (9 atoms): 12 s on 4 vCPUs (AMD EPYC).", "r²SCAN single point, 7 runs (9 atoms): from 13 s (160 k-points, light settings) to 26 s (160 k-points, spin-polarised, light settings) on 4 vCPUs (AMD EPYC), summing to 2.0 min.", "r²SCAN single point, 5 runs: from 12 s (9 atoms, 480 k-points) to 19 s (18 atoms, 96 k-points, spin-polarised, light settings) on 16 vCPUs (AMD EPYC), summing to 72 s.", "r²SCAN relaxation, 2 runs (9 atoms, 5 steps): 12 s (225 k-points) and 17 s (480 k-points) on 16 vCPUs (AMD EPYC).", "r²SCAN single point with band energies (9 atoms, 240 k-points, bands at 315 k-points): 15 s on 16 vCPUs (AMD EPYC).", "Together these used 40 vCPU-minutes."]}}